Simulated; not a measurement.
{"reaction": "Li(OiPr) → Li + OiPr", "what": "Loss of OiPr from isopropoxolithium as a radical, in the gas", "ligands": {"OiPr": "isopropoxo"}, "about": "Each species is calculated as one uncharged molecule in vacuum, in its lowest form found, whatever its form in a real solid, liquid or vapour. Molecules are chosen to fill series, and some have never been made.", "series": ["Loss of OiPr from M(OiPr) as a radical, in the gas", "Loss of X from LiX as a radical, in the gas"], "method": {"program": "The DFT code, in Gaussian basis sets, with all electrons and scalar relativity (X2C).", "structures": "Shapes, conformers and spins were searched with the learned potential OrbMol-v2. The lowest few of each spin were then relaxed in PBE0-D3(BJ), which also gave the harmonic vibrations. That used x2c-TZVPPall on C and H, and the energies' basis on other atoms.", "energies": "Single points on those structures, each with a search for lower electronic states, in x2c-TZVPPall (quadruple zeta from K on) with added diffuse functions, and with no counterpoise correction. Open shells are unrestricted, and so is a singlet where that lowers it. Each species has the spin that is lowest in ωB97M-V, which is the main method. ωB97M(2) is a double hybrid.", "CCSD(T)": "On restricted Hartree–Fock orbitals, in x2c-TZVPPall, plus MP2's change on going to x2c-QZVPPall with added diffuse functions. Hf to Hg instead have cc-pwCVTZ-PP and cc-pwCVQZ-PP, with core potentials. The valence is correlated, with any shells just under it, and the rest is frozen. It isn't extrapolated to a complete basis.", "thermal_terms": "An ideal gas at 1 bar, of rigid rotors with PBE0-D3(BJ)'s unscaled harmonic vibrations. The entropy of modes under about 100 cm⁻¹ is damped by Grimme's formula. Only one conformer counts, so entropies and free energies of floppy molecules are rough. All the methods share these terms, and the spin–orbit shift.", "charges_and_bond_orders": "Intrinsic charges and spin populations come from the DFT code's own form of intrinsic atomic orbitals, and bond orders are Wiberg–Mayer indices in similar orbitals.", "spin_orbit_coupling": "Only degenerate radicals' first-order lowering is counted, from their PBE0 orbitals, or for a free atom from the DFT code's built-in PBE atom."}, "check_against_measurements": "This reaction counts as unchecked, as the check had too few cases like it. On 36 measured main-group bond enthalpies (nearly all to H, halogens or alkyls, and none of them to Ga or In), ωB97M-V is off by a mean of 10 kJ/mol (3.1%), and passes the marks that were set beforehand.", "check_of_the_search": "Of 139 random reactions that were searched again, with 2.5 times the effort and other random starts, 0 of 263 species and 2 of 32 saddles came out over 4 kJ/mol lower. The largest fall in a barrier was 41 kJ/mol (13%). The reaction enthalpies moved by a mean of 0.1 kJ/mol (0.04%). That leaves out 1 whose repeat hadn't ended.", "products_less_reactants": {"enthalpy_at_298_K_kJ_per_mol": {"ωB97M-V": 382.1, "PBE0-D3(BJ)": 354.3, "r²SCAN-D4": 356.4, "ωB97M(2)": 377.8, "CCSD(T)": 387.7}, "agreement": "The 5 values agree on its sign. They span 33 kJ/mol, or 9% of ωB97M-V's.", "its_parts_kJ_per_mol": {"ωB97M-V electronic energy": 388.0, "spin–orbit shift": 0.0, "PBE0-D3(BJ) zero-point energy": -8.9, "heating to 298 K": 3.1}, "PBE0-D3(BJ)_entropy_at_298_K_J_per_mol_K": 118, "ωB97M-V_Gibbs_energy_at_1_bar_kJ_per_mol": {"298 K": 347, "500 K": 322, "700 K": 298}, "D3(BJ)_dispersion's_part_of_PBE0's_value_kJ_per_mol": 3.5}, "the_broken_bond_in_PBE0-D3(BJ)": {"ligand": "OiPr", "distances_Å": {"Li–O": 1.584}, "bond_order": 0.26, "relaxed_force_constant_N_per_m": 258, "ligand's_intrinsic_charge_e": -0.93, "ligand's_Bader_charge_e": -0.91, "electronic_energy_to_part_the_unrelaxed_fragments_kJ_per_mol": 365, "their_relaxation_afterwards_kJ_per_mol": {"the rest": 0, "the ligand": -6}}, "ceilings_on_the_rate": {"method": "A rough ceiling, as no path was searched: the equilibrium constant, times the rate at which the two products would rejoin if every collision of hard spheres 5 Å across did so, and at most kT/h. A barrier to rejoining, a change of spin or the need to line up makes the real rate lower, perhaps by powers of ten. It's the forward rate alone, in the high-pressure limit, so a small molecule at a reactor's pressure can be far slower, and a surface far faster. The rates aren't checked against measurements, and an error of 10 kJ/mol changes one 8-fold at 300 °C. The methods share their entropies, whose error can be tenfold too, and isn't in the spread.", "200 °C": {"log10_of_the_rate_per_s": {"ωB97M-V": -25.8, "PBE0-D3(BJ)": -22.7, "r²SCAN-D4": -22.9, "ωB97M(2)": -25.3, "CCSD(T)": -26.4}, "spread_across_methods_in_powers_of_ten": 3.7, "in_ωB97M-V": {"set_by": "the products' parting", "ΔH_kJ_per_mol": 383, "log10_of_the_prefactor_of_exp(−ΔH/RT)_per_s": 16.5}}, "300 °C": {"log10_of_the_rate_per_s": {"ωB97M-V": -18.4, "PBE0-D3(BJ)": -15.9, "r²SCAN-D4": -16.1, "ωB97M(2)": -18.0, "CCSD(T)": -18.9}, "spread_across_methods_in_powers_of_ten": 3.0, "in_ωB97M-V": {"set_by": "the products' parting", "ΔH_kJ_per_mol": 383, "log10_of_the_prefactor_of_exp(−ΔH/RT)_per_s": 16.5}}, "400 °C": {"log10_of_the_rate_per_s": {"ωB97M-V": -13.2, "PBE0-D3(BJ)": -11.1, "r²SCAN-D4": -11.3, "ωB97M(2)": -12.9, "CCSD(T)": -13.7}, "spread_across_methods_in_powers_of_ten": 2.6, "in_ωB97M-V": {"set_by": "the products' parting", "ΔH_kJ_per_mol": 383, "log10_of_the_prefactor_of_exp(−ΔH/RT)_per_s": 16.5}}}, "species": [{"species": "Li(OiPr)", "name": "isopropoxolithium", "formula": "C3H7LiO", "spin": "singlet", "starts_relaxed": {"by the learned potential": 24, "by DFT, until clearly higher": 1}, "in_PBE0-D3(BJ)": {"bonds_to_the_centre": [{"ligand": "OiPr", "count": 1, "distances_Å": {"Li–O": 1.584}, "bond_order": 0.26, "relaxed_force_constant_N_per_m": 258, "ligand's_intrinsic_charge_e": -0.93}], "centre's_charge_e": {"intrinsic": 0.93, "Bader": 0.91}, "dipole_moment_D": 5.45, "highest_filled_level_eV": -5.78, "orbital_gap_eV": 4.75, "zero_point_energy_kJ_per_mol": 256.9, "entropy_at_298_K_J_per_mol_K": 321, "strongest_harmonic_infrared_bands_[cm⁻¹,km/mol]": [[117, 73], [133, 78], [1283, 334], [2888, 102], [3107, 128]], "atoms_Å": "Li 0.000 0.000 0.000; C -1.912 -2.157 -2.429; C -2.161 -1.759 -0.977; C -2.271 -3.001 -0.098; O -1.182 -0.917 -0.521; H -2.708 -2.798 -2.819; H -1.848 -1.265 -3.056; H -0.964 -2.697 -2.507; H -3.145 -1.253 -0.946; H -3.077 -3.664 -0.425; H -2.461 -2.710 0.938; H -1.330 -3.558 -0.127"}}, {"species": "Li", "name": "lithium atom", "formula": "Li", "spin": "doublet", "⟨S²⟩_in_ωB97M-V": 0.75, "in_PBE0-D3(BJ)": {"centre's_intrinsic_spin_population": 1.0, "dipole_moment_D": 0.0, "highest_filled_level_eV": -3.81, "orbital_gap_eV": 3.04, "zero_point_energy_kJ_per_mol": 0.0, "entropy_at_298_K_J_per_mol_K": 139, "atoms_Å": "Li 0.000 0.000 0.000"}}, {"species": "OiPr", "name": "isopropoxyl radical", "formula": "C3H7O", "smiles": "CC(C)[O]", "spin": "doublet", "⟨S²⟩_in_ωB97M-V": 0.754}], "run_times": ["search over shapes, conformers and spins, with the learned potential OrbMol-v2, 2 runs (11 to 12 atoms): 14 to 24 s each on 4 vCPUs (AMD EPYC).", "PBE0-D3(BJ) relaxations and vibrations, in the DFT code, 3 runs (1 to 12 atoms): 8 to 70 s each on 4 vCPUs (AMD EPYC).", "single points in four functionals, with PBE0's charges and bond orders, in the DFT code, 3 runs (1 to 12 atoms): 13 to 72 s each on 4 vCPUs (AMD EPYC).", "CCSD(T) in a triple-zeta basis, and MP2 in a quadruple-zeta one, in the DFT code, 2 runs (11 to 12 atoms): 61 to 95 s each on 8 vCPUs (AMD EPYC).", "CCSD(T) in a triple-zeta basis, and MP2 in a quadruple-zeta one, in the DFT code (1 atoms): 5 s on 4 vCPUs (AMD EPYC).", "PBE0-D3(BJ) single points of the two unrelaxed fragments, in the DFT code (11 atoms): 18 s on 4 vCPUs (Intel Xeon)."]}